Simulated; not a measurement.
{"formula": "LaMg2Bi3", "space_group": "Pmc2_1", "property": "optical response and colour of a metal", "method": {"name": "r²SCAN+rVV10", "program": "dft", "known_error": "In our tests on 21 metals, its reflectance near 633 nm missed the measured one by 4 percentage points in the median, but by 19 to 28 in copper, TiN and AuAl₂, and in an earlier test by 38 in VN."}, "notes": ["The spectrum is that of independent particles, without local fields or spin–orbit coupling. The free electrons' damping isn't calculated, but taken as 0.1 eV. The transitions between bands are smeared by 0.1 eV, and their lifetimes, which would smooth peaks and dips, are left out.", "A reflectance is a flat surface's at normal incidence, and the colour is that of its mirror reflection in daylight. They and ε are means over polarisations. The film is free-standing and has that mean ε, and the sunlight is AM1.5G. The sphere is far smaller than the wavelength, and a value for a range is a mean over photon energy. The dip is the lowest clear local minimum from 390 to 750 nm, and its place is only rough.", "r²SCAN+rVV10 misplaces the f levels of La, so the transitions from or to them are unreliable."], "caution": "Some of these results are doubtful; see the notes after them.", "structure": {"cell": {"a": 4.5, "b": 11.899, "c": 6.737}, "sites": [["La", "2a", 0, 0.125, 0], ["Mg", "2a", 0, 0.2474, 0.4764], ["Mg", "2b", 0.5, 0.4682, 0.4452], ["Bi", "2a", 0, 0.3979, 0.149], ["Bi", "2b", 0.5, 0.0788, 0.3771], ["Bi", "2b", 0.5, 0.2684, 0.7442]], "relaxed_in": "r²SCAN+rVV10", "starting_structure": "a calculated one from the Alexandria database"}, "values": {"unscreened_plasma_energy_of_free_electrons_eV": null, "polarisation_of_plasmon_and_onset": "none, as they are those of the mean ε", "lowest_plasmon_eV": null, "interband_onset_eV": null, "reflectance_percent": {"450 nm": 49, "550 nm": 50, "633 nm": 50, "650 nm": 50}, "permittivity_at_633_nm": {"ε1": 5.4, "ε2": 20}, "dip_in_reflectance": {"wavelength_nm": 440, "reflectance_percent": 48}, "interband_ε2": {"0.5 eV": 6.2, "0.75 eV": 16, "1 eV": 41, "1.25 eV": 29, "1.5 eV": 24, "2 eV": 19, "3 eV": 17, "5 eV": 7.9}, "colour_CIELAB": {"L*": 76, "a*": 0, "b*": 1, "C*": 1}, "sunlight_absorbed_by_an_opaque_piece_percent": 48, "daylight_through_a_10_nm_film_percent": 24, "width_of_hyperbolic_range_eV": 0.0, "absorption_of_a_small_sphere_in_water_um2_per_um3": {"400 to 700 nm": 12, "700 to 1350 nm": 4.2}, "mean_interband_ε2_from_800_to_2500_nm": 25}, "ground_state": {"method": "r²SCAN+rVV10", "program": "dft", "energy_above_hull_meV_per_atom": 99, "magnetic_order": "none"}, "notes_on_the_results": {"notes": ["In this method it is a semimetal, whose few free carriers depend on how the Fermi level is smeared. Their plasma energy comes out about 1.1 eV (1.6 along a, 0.7 along b and 0.8 along c), which is too rough to count as a value, and the plasmon gets none either.", "Up to 8 eV, the mean ε₂ of the transitions between bands has a local peak of 42 at 1.0 eV. It is already over 1 at 0.3 eV, the lowest energy that is looked at, so no onset is given.", "At 633 nm, by axis, ε is 13 + 14i along a, 6.4 + 19i along b and −3.1 + 26i along c. Depending on the polarisation, it reflects 43% along a, 48% along b and 60% along c, a contrast of 17 points.", "The absorption of a small sphere of it in water has no strong, clear peak between 0.5 and 5 eV, but rises to 69 μm² per μm³ by 5 eV. The sphere's plasmon needs ε₁ near −3.5 and a small ε₂.", "From 1.84 eV to 2.86 eV, ε₁ is negative for one polarisation and positive for another, and that is the widest of several such stretches. But to count as hyperbolic it has to be larger in size than ε₂ in both, and no such range is 0.05 eV wide. Within that stretch it comes nearest at 2.68 eV, where ε is 7.7 + 19i along a, 3.7 + 15i along b and −3.2 + 15i along c."]}, "run_times": {"this_property": ["r²SCAN+rVV10 single point with independent-particle optics (12 atoms, 180 k-points, 90-point k-mesh for the optics, 199 bands, k·p interpolation between the k-points): 62 s on 16 vCPUs (AMD EPYC)."]}}